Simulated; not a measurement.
{"formula": "Ba4Au3Ge20", "space_group": "Pm-3n", "property": "sound speeds, the Debye temperature, and rough estimates of the thermal conductivity", "method": {"name": "Christoffel's equation for sound, starting from the crystal as relaxed in vdW-DF2", "program": "VASP 6.6.1", "run_in": "vdW-DF2", "by_quantity": ["Debye temperature, longitudinal speed of sound, transverse speed of sound: vdW-DF2, from the elastic constants"], "in_general": "The elastic constants, from strained cells in the ground state's own method, give the speeds and the Debye temperature. Cahill's model gives the conductivity of a glass, and Slack's formula a rough one for the crystal, with no scattering calculated and the anharmonicity guessed from Poisson's ratio. In our test on 51 measured crystals, with r²SCAN's elastic constants, Slack's was typically off by a factor of 2.6, either way. The ground state's own program gives the stresses. Our own scripts fit the elastic constants to them, and apply the published formulas."}, "caution": "Some of these results are doubtful; see the notes after them.", "structure": {"cell": {"a": 11.416}, "sites": [["Ba", "2a", 0, 0, 0], ["Ba", "6c", 0.25, 0, 0.5], ["Au", "6d", 0.25, 0.5, 0], ["Ge", "16i", 0.1829, 0.1829, 0.1829], ["Ge", "24k", 0, 0.1159, 0.3091]], "relaxed_in": "vdW-DF2", "starting_structure": "a calculated one from the Materials Project"}, "values": {"longitudinal_sound_speed_of_a_polycrystal_in_km/s": 3.04, "shear_sound_speed_of_a_polycrystal_in_km/s": 1.34, "Debye_mean_of_the_sound_speeds_in_km/s": 1.5, "highest_sound_speed_in_any_direction_in_km/s": 3.18, "lowest_sound_speed_in_any_direction_in_km/s": 1.06, "acoustic_impedance_of_a_polycrystal_in_MRayl": 17.6, "Debye_temperature_from_the_elastic_constants_in_K": 148, "least_lattice_thermal_conductivity_at_300_K_by_Cahill's_model_in_W/(m_K)": 0.34, "lattice_thermal_conductivity_at_300_K_by_Slack's_formula_in_W/(m_K)": null}, "notes_on_the_results": {"notes": ["Sound, from the elastic constants by VASP's vdW-DF2: in a polycrystal 3.04 km/s lengthwise and 1.34 in shear, from a bulk modulus of 39.4 GPa, a shear modulus of 10.4 GPa and a density of 5.79 g/cm³. Its acoustic impedance is 17.6 MRayl.", "The three waves' speeds in km/s are 2.88, 1.58 and 1.58 along a. Over all directions they range from 1.06 to 3.18.", "Debye temperature: 148 K, from a mean speed of 1.50 km/s, which is over the single crystal's directions and weights the slowest waves most.", "Cahill's model gives 0.34 W/(m K) at 300 K for the conductivity that its lattice would have as a glass, which is roughly the least that it could have.", "In vdW-DF2 it is a metal, whose electrons carry and scatter heat, so Slack's estimate is left out.", "A strain moves atoms by up to 0.21 Å, so a constant may depend on the strain's size."]}, "run_times": {"this_calculation": ["The learned potential PET-OMat, finite-difference Hessian to precondition DFT's relaxation, 3 runs (54 atoms): 11 to 19 s each on 4 vCPUs, summing to 49 s.", "VASP, vdW-DF2 relaxation in a fixed cell for the elastic constants, 3 runs (54 atoms, 5×5×5 k-mesh): from 45 min (2 steps) to 9.8 h (8 steps) on 32 vCPUs (AMD EPYC), summing to 19 h.", "VASP, vdW-DF2 single point for the elastic constants (54 atoms, 5×5×5 k-mesh): 27 min on 32 vCPUs (AMD EPYC).", "Together these used 610 vCPU-hours."]}}